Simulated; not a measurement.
{"formula": "Bi2SnF8", "space_group": "C2/m", "property": "Mössbauer parameters", "of": {"nucleus": "119Sn"}, "method": {"name": "r²SCAN", "program": "dft", "known_error": "In our tests its isomer shifts missed 27 measured ones by 0.12 mm/s on average, and its splittings were typically a quarter off, and too large for tin(II)."}, "notes": ["The parameters are for atoms at rest. Velocities are for the γ ray of 23.87 keV. The splitting has the sign of eQVzz, for the excited level's tabulated quadrupole moment Q of −132 mb (Stone, IAEA, INDC(NDS)-0833, 2021).", "The isomer shift is against CaSnO₃ or SnO₂, from the density at the nucleus by a straight line that is fitted to the measured shifts of 27 sites. How well it ranks similar crystals hasn't been tested.", "Spin–orbit coupling is left out, which can move the gradients at and beside Bi and Sn. In our tests it moved some heavy elements' by next to nothing, and Bi's in Bi₂Se₃ by over half.", "The remaining notes are on the crystal's structure and ground state.", "Without spin–orbit coupling, the gap in r²SCAN of a compound of Pb, Bi or Po can be far wider than the real one, as it is in PbTe and Bi₂Te₃.", "With spin–orbit coupling a gap in r²SCAN is usually too narrow, so it needn't be nearer the real one than the gap without."], "values": {"sites": {"Sn": {"isomer_shift_mm_per_s": 4.7, "quadrupole_splitting_mm_per_s": -0.63, "Vzz_1e21_V_per_m2": 7.45, "asymmetry": 0.35, "Vzz_axis": "at 90° to its shortest bond (to F)"}}}, "structure": {"cell": {"a": 7.122, "b": 10.517, "c": 4.349, "beta": 103.3}, "sites": [["Bi", "4g", 0, 0.3192, 0], ["Sn", "2c", 0, 0, 0.5], ["F", "4h", 0, 0.2386, 0.5], ["F", "4i", 0.359, 0, 0.6867], ["F", "8j", 0.1873, 0.1364, 0.0811]], "relaxed_in": "r²SCAN", "starting_structure": "a calculated one from the Alexandria database"}, "ground_state": {"method": "r²SCAN", "program": "dft", "energy_above_hull_meV_per_atom": 73, "magnetic_order": "none"}, "notes_on_the_results": {"notes": ["By Löwdin's projections, Sn's valence shell holds 1.95 s and 0.84 p electrons, of which the p orbital along the axis of Vzz holds 0.24 electrons, and the two across it 0.30 each on average. These counts move charge from anions to cations, so they compare only between sites with like neighbours, and to about 0.03 electron. In our tests an imbalance of under 0.2 electron followed the gradient poorly. In a few test crystals an s electron was worth about +3.6 mm/s of shift, and a p electron −0.4."]}, "run_times": {"this_property": ["r²SCAN single point with electric field gradients (11 atoms, 288 k-points): 19 s on 4 vCPUs (AMD EPYC).", "r²SCAN single point (11 atoms, 288 k-points): 19 s on 4 vCPUs (AMD EPYC).", "Together these used 2.5 vCPU-minutes."]}}